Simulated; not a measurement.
{"series": "A free film of HfO2 with faces that come from the fluorite cube's {110}, 5 layers of cations thick, at its crystal's own lattice, bare", "what_changes": "the phase and its face", "about": "These values are gathered from the members' own records, and the series may have further members that aren't given here. A pair of members is compared in the methods that have both. The methods disagree on it if two put it in opposite orders, each by more than any stated margin, and it's otherwise too close to tell if one is within that margin. Signs are counted likewise. A percentage is null where the mean size is within the margin. Agreement between methods doesn't show that they're right.", "quantities": [{"quantity": "the mean surface energy of its two faces, in J/m²", "methods_and_checks": ["Single points, in VASP unless another code is named, on r²SCAN+rVV10 structures that the learned potential PET-MAD searched, at 0 K with static nuclei. One-shot HSE06 is HSE06's energy and levels on r²SCAN+rVV10's orbitals, without self-consistency. r²SCAN+rVV10's bare surface energies, as means over Wulff shapes, against 17 measured on oxides, nearly all by calorimetry on powders: 28% off on average (our mark is 25%), and 7 are too large in size; the changes between them are 79% off (mark 50%), and 37 of 49 go the right way. This missed our marks. The measurements disagree too: monoclinic ZrO2 has 3.45 J/m² by its heat of solution (Radha et al., 2009), and 1.93 by that of adsorbing water (Drazin and Castro, 2015). r²SCAN+rVV10's shifts of the outer atoms, against 18 from diffraction on TiO2, Al2O3, MgO and ZnO: 64% off on average (our mark is 40%), and 12 are too large in size; 16 of 18 have the right sign. This missed our marks. A search with twice the effort, from another seed, found a lower form, by over 0.02 J/m², in 0 of 40 bare films that keep their phase. The largest gain was 0.00 J/m², or 0% of their mean surface energy. The records give the forms so found, but a film with no such start may have missed as much."], "members": [{"member": "antipolar orthorhombic (Pbca), (011)", "note": "It was cut through a plane of cations, which left at least one face grooved or stepped, with its outer plane only partly filled. Its layers here are equal groups of cations in order of their heights as cut, and one may span two planes.", "r²SCAN+rVV10": 1.992, "r²SCAN": 1.709, "PBEsol": 1.595, "LDA": 1.858, "one-shot HSE06": 1.54}, {"member": "antipolar orthorhombic (Pbca), (201)", "note": "A film that we count as having left this phase is 0.03 J/m² lower in r²SCAN+rVV10.", "r²SCAN+rVV10": 1.989, "r²SCAN": 1.731, "PBEsol": 1.606, "LDA": 1.85, "one-shot HSE06": 1.589}, {"member": "antipolar orthorhombic (Pbca), (210)", "note": "A film that we count as having left this phase is 0.09 J/m² lower in r²SCAN+rVV10. It was cut through a plane of cations, which left at least one face grooved or stepped, with its outer plane only partly filled. Its layers here are equal groups of cations in order of their heights as cut, and one may span two planes.", "r²SCAN+rVV10": 2.159, "r²SCAN": 1.884, "PBEsol": 1.747, "LDA": 1.989, "one-shot HSE06": 1.707}, {"member": "cubic (Fm-3m), (110)", "note": "It keeps its phase only while its symmetry is held.", "r²SCAN+rVV10": 1.989, "r²SCAN": 1.732, "PBEsol": 1.618, "LDA": 1.846, "one-shot HSE06": 1.608, "HSE06": 1.602}, {"member": "monoclinic (P2₁/c), (-101)", "r²SCAN+rVV10": 1.85, "r²SCAN": 1.614, "PBEsol": 1.496, "LDA": 1.718, "one-shot HSE06": 1.47, "HSE06": 1.464}, {"member": "monoclinic (P2₁/c), (011)", "note": "Its cut leaves two unlike faces.", "r²SCAN+rVV10": 2.152, "r²SCAN": 1.909, "PBEsol": 1.795, "LDA": 2.037, "one-shot HSE06": 1.764, "HSE06": 1.759}, {"member": "monoclinic (P2₁/c), (101)", "r²SCAN+rVV10": 2.097, "r²SCAN": 1.839, "PBEsol": 1.746, "LDA": 2.025, "one-shot HSE06": 1.669, "HSE06": 1.664}, {"member": "monoclinic (P2₁/c), (110)", "note": "Its cut leaves two unlike faces.", "r²SCAN+rVV10": 2.112, "r²SCAN": 1.874, "PBEsol": 1.753, "LDA": 1.982, "one-shot HSE06": 1.733, "HSE06": 1.727, "PBEsol in Quantum ESPRESSO": 1.754}, {"member": "non-polar orthorhombic (Pbcn), (011)", "note": "A film that we count as having left this phase is 0.06 J/m² lower in r²SCAN+rVV10.", "r²SCAN+rVV10": 2.145, "r²SCAN": 1.916, "PBEsol": 1.77, "LDA": 1.99, "one-shot HSE06": 1.767, "HSE06": 1.76}, {"member": "non-polar orthorhombic (Pbcn), (101)", "r²SCAN+rVV10": 2.004, "r²SCAN": 1.791, "PBEsol": 1.649, "LDA": 1.862, "one-shot HSE06": 1.678, "HSE06": 1.673}, {"member": "polar orthorhombic (Pca2₁), (011)", "note": "A film that we count as having left this phase is 0.07 J/m² lower in r²SCAN+rVV10. Its faces have over 11 μC/cm² of uncancelled charge."}, {"member": "polar orthorhombic (Pca2₁), (101)", "note": "A film that we count as having left this phase is 0.06 J/m² lower in r²SCAN+rVV10. Its faces have over 11 μC/cm² of uncancelled charge."}, {"member": "polar orthorhombic (Pca2₁), (110)", "note": "Its cut leaves two unlike faces.", "r²SCAN+rVV10": 2.179, "r²SCAN": 1.926, "PBEsol": 1.798, "LDA": 2.024, "one-shot HSE06": 1.776, "HSE06": 1.769}, {"member": "polar orthorhombic (Pmn2₁), (100)", "note": "A film that we count as having left this phase is 0.25 J/m² lower in r²SCAN+rVV10. Any faces with which it leaves its phase are passed over, so its faces needn't be those that it has at other thicknesses.", "r²SCAN+rVV10": 2.267, "r²SCAN": 2.023, "PBEsol": 1.908, "LDA": 2.137, "one-shot HSE06": 1.892, "HSE06": 1.887}, {"member": "tetragonal (P4₂/nmc), (100)", "note": "A film that we count as having left this phase is 0.14 J/m² lower in r²SCAN+rVV10. Any faces with which it leaves its phase are passed over, so its faces needn't be those that it has at other thicknesses.", "r²SCAN+rVV10": 1.981, "r²SCAN": 1.73, "PBEsol": 1.607, "LDA": 1.839, "one-shot HSE06": 1.607, "HSE06": 1.603}, {"member": "tetragonal (P4₂/nmc), (112)", "note": "It keeps its phase only while its symmetry is held.", "r²SCAN+rVV10": 2.149, "r²SCAN": 1.902, "PBEsol": 1.772, "LDA": 1.996, "one-shot HSE06": 1.773, "HSE06": 1.767}], "agreement": {"margin": 0.02, "all methods": {"on_each_member's_sign": {"agree": 14, "disagree": 0}, "on_each_pair's_order": {"agree": 62, "disagree": 5, "too_close_to_tell": 24}}, "r²SCAN against r²SCAN+rVV10": {"on_each_member's_sign": {"agree": 14, "disagree": 0}, "on_each_pair's_order": {"agree": 71, "disagree": 0, "too_close_to_tell": 20}, "mean_difference": -0.249, "mean_absolute_difference_as_percent_of_the_mean_size": 12.0, "mean_absolute_difference_in_changes_between_members_as_percent_of_their_mean_size": 16.1}, "PBEsol against r²SCAN+rVV10": {"on_each_member's_sign": {"agree": 14, "disagree": 0}, "on_each_pair's_order": {"agree": 69, "disagree": 0, "too_close_to_tell": 22}, "mean_difference": -0.372, "mean_absolute_difference_as_percent_of_the_mean_size": 17.9, "mean_absolute_difference_in_changes_between_members_as_percent_of_their_mean_size": 15.9}, "LDA against r²SCAN+rVV10": {"on_each_member's_sign": {"agree": 14, "disagree": 0}, "on_each_pair's_order": {"agree": 65, "disagree": 3, "too_close_to_tell": 23}, "mean_difference": -0.137, "mean_absolute_difference_as_percent_of_the_mean_size": 6.6, "mean_absolute_difference_in_changes_between_members_as_percent_of_their_mean_size": 19.0}, "one-shot HSE06 against r²SCAN+rVV10": {"on_each_member's_sign": {"agree": 14, "disagree": 0}, "on_each_pair's_order": {"agree": 69, "disagree": 1, "too_close_to_tell": 21}, "mean_difference": -0.392, "mean_absolute_difference_as_percent_of_the_mean_size": 18.9, "mean_absolute_difference_in_changes_between_members_as_percent_of_their_mean_size": 28.7}, "HSE06 against r²SCAN+rVV10": {"on_each_member's_sign": {"agree": 11, "disagree": 0}, "on_each_pair's_order": {"agree": 45, "disagree": 0, "too_close_to_tell": 10}, "mean_difference": -0.386, "mean_absolute_difference_as_percent_of_the_mean_size": 18.5, "mean_absolute_difference_in_changes_between_members_as_percent_of_their_mean_size": 18.6}}}, {"quantity": "the film's energy over the compound's usual crystal, in meV per cation", "methods_and_checks": ["Single points, in VASP unless another code is named, on r²SCAN+rVV10 structures that the learned potential PET-MAD searched, at 0 K with static nuclei. One-shot HSE06 is HSE06's energy and levels on r²SCAN+rVV10's orbitals, without self-consistency. r²SCAN+rVV10's bare surface energies, as means over Wulff shapes, against 17 measured on oxides, nearly all by calorimetry on powders: 28% off on average (our mark is 25%), and 7 are too large in size; the changes between them are 79% off (mark 50%), and 37 of 49 go the right way. This missed our marks. The measurements disagree too: monoclinic ZrO2 has 3.45 J/m² by its heat of solution (Radha et al., 2009), and 1.93 by that of adsorbing water (Drazin and Castro, 2015). r²SCAN+rVV10's shifts of the outer atoms, against 18 from diffraction on TiO2, Al2O3, MgO and ZnO: 64% off on average (our mark is 40%), and 12 are too large in size; 16 of 18 have the right sign. This missed our marks. A search with twice the effort, from another seed, found a lower form, by over 0.02 J/m², in 0 of 40 bare films that keep their phase. The largest gain was 0.00 J/m², or 0% of their mean surface energy. The records give the forms so found, but a film with no such start may have missed as much."], "members": [{"member": "antipolar orthorhombic (Pbca), (011)", "note": "It was cut through a plane of cations, which left at least one face grooved or stepped, with its outer plane only partly filled. Its layers here are equal groups of cations in order of their heights as cut, and one may span two planes.", "r²SCAN+rVV10": 923.6, "r²SCAN": 816.0, "PBEsol": 762.8, "LDA": 868.1, "one-shot HSE06": 752.4}, {"member": "antipolar orthorhombic (Pbca), (201)", "note": "A film that we count as having left this phase is 0.03 J/m² lower in r²SCAN+rVV10.", "r²SCAN+rVV10": 942.5, "r²SCAN": 843.4, "PBEsol": 783.8, "LDA": 882.9, "one-shot HSE06": 790.5}, {"member": "antipolar orthorhombic (Pbca), (210)", "note": "A film that we count as having left this phase is 0.09 J/m² lower in r²SCAN+rVV10. It was cut through a plane of cations, which left at least one face grooved or stepped, with its outer plane only partly filled. Its layers here are equal groups of cations in order of their heights as cut, and one may span two planes.", "r²SCAN+rVV10": 1004.7, "r²SCAN": 899.6, "PBEsol": 835.5, "LDA": 932.3, "one-shot HSE06": 832.3}, {"member": "cubic (Fm-3m), (110)", "note": "It keeps its phase only while its symmetry is held.", "r²SCAN+rVV10": 1095.1, "r²SCAN": 1009.8, "PBEsol": 929.0, "LDA": 993.7, "one-shot HSE06": 958.9, "HSE06": 955.5}, {"member": "monoclinic (P2₁/c), (-101)", "r²SCAN+rVV10": 801.2, "r²SCAN": 699.0, "PBEsol": 647.9, "LDA": 744.1, "one-shot HSE06": 636.5, "HSE06": 634.0}, {"member": "monoclinic (P2₁/c), (011)", "note": "Its cut leaves two unlike faces.", "r²SCAN+rVV10": 1001.2, "r²SCAN": 888.3, "PBEsol": 835.2, "LDA": 947.8, "one-shot HSE06": 820.7, "HSE06": 818.4}, {"member": "monoclinic (P2₁/c), (101)", "r²SCAN+rVV10": 1068.9, "r²SCAN": 937.3, "PBEsol": 890.0, "LDA": 1032.2, "one-shot HSE06": 850.5, "HSE06": 847.9}, {"member": "monoclinic (P2₁/c), (110)", "note": "Its cut leaves two unlike faces.", "r²SCAN+rVV10": 998.6, "r²SCAN": 885.9, "PBEsol": 828.6, "LDA": 936.8, "one-shot HSE06": 819.1, "HSE06": 816.4}, {"member": "non-polar orthorhombic (Pbcn), (011)", "note": "A film that we count as having left this phase is 0.06 J/m² lower in r²SCAN+rVV10.", "r²SCAN+rVV10": 1133.8, "r²SCAN": 998.1, "PBEsol": 969.2, "LDA": 1124.8, "one-shot HSE06": 900.0, "HSE06": 897.0}, {"member": "non-polar orthorhombic (Pbcn), (101)", "r²SCAN+rVV10": 1140.9, "r²SCAN": 1005.1, "PBEsol": 973.0, "LDA": 1133.3, "one-shot HSE06": 919.9, "HSE06": 917.6}, {"member": "polar orthorhombic (Pca2₁), (011)", "note": "A film that we count as having left this phase is 0.07 J/m² lower in r²SCAN+rVV10. Its faces have over 11 μC/cm² of uncancelled charge.", "r²SCAN+rVV10": 1039.5, "r²SCAN": 938.2, "PBEsol": 878.5, "LDA": 974.0, "one-shot HSE06": 881.4, "HSE06": 878.9}, {"member": "polar orthorhombic (Pca2₁), (101)", "note": "A film that we count as having left this phase is 0.06 J/m² lower in r²SCAN+rVV10. Its faces have over 11 μC/cm² of uncancelled charge.", "r²SCAN+rVV10": 1062.7, "r²SCAN": 964.8, "PBEsol": 900.5, "LDA": 994.6, "one-shot HSE06": 908.3, "HSE06": 905.7}, {"member": "polar orthorhombic (Pca2₁), (110)", "note": "Its cut leaves two unlike faces.", "r²SCAN+rVV10": 1037.3, "r²SCAN": 938.6, "PBEsol": 879.0, "LDA": 970.4, "one-shot HSE06": 880.7, "HSE06": 878.1}, {"member": "polar orthorhombic (Pmn2₁), (100)", "note": "A film that we count as having left this phase is 0.25 J/m² lower in r²SCAN+rVV10. Any faces with which it leaves its phase are passed over, so its faces needn't be those that it has at other thicknesses.", "r²SCAN+rVV10": 1209.9, "r²SCAN": 1106.5, "PBEsol": 1040.6, "LDA": 1137.9, "one-shot HSE06": 1054.4, "HSE06": 1051.3}, {"member": "tetragonal (P4₂/nmc), (100)", "note": "A film that we count as having left this phase is 0.14 J/m² lower in r²SCAN+rVV10. Any faces with which it leaves its phase are passed over, so its faces needn't be those that it has at other thicknesses.", "r²SCAN+rVV10": 1036.9, "r²SCAN": 941.8, "PBEsol": 872.5, "LDA": 958.6, "one-shot HSE06": 893.3, "HSE06": 890.5}, {"member": "tetragonal (P4₂/nmc), (112)", "note": "It keeps its phase only while its symmetry is held.", "r²SCAN+rVV10": 1103.1, "r²SCAN": 1010.8, "PBEsol": 939.1, "LDA": 1020.5, "one-shot HSE06": 960.2, "HSE06": 957.0}], "agreement": {"margin": 3.0, "all methods": {"on_each_member's_sign": {"agree": 16, "disagree": 0}, "on_each_pair's_order": {"agree": 101, "disagree": 15, "too_close_to_tell": 4}}, "r²SCAN against r²SCAN+rVV10": {"on_each_member's_sign": {"agree": 16, "disagree": 0}, "on_each_pair's_order": {"agree": 107, "disagree": 6, "too_close_to_tell": 7}, "mean_difference": -107.0, "mean_absolute_difference_as_percent_of_the_mean_size": 10.3, "mean_absolute_difference_in_changes_between_members_as_percent_of_their_mean_size": 15.4}, "PBEsol against r²SCAN+rVV10": {"on_each_member's_sign": {"agree": 16, "disagree": 0}, "on_each_pair's_order": {"agree": 114, "disagree": 1, "too_close_to_tell": 5}, "mean_difference": -165.0, "mean_absolute_difference_as_percent_of_the_mean_size": 15.9, "mean_absolute_difference_in_changes_between_members_as_percent_of_their_mean_size": 6.1}, "LDA against r²SCAN+rVV10": {"on_each_member's_sign": {"agree": 16, "disagree": 0}, "on_each_pair's_order": {"agree": 111, "disagree": 4, "too_close_to_tell": 5}, "mean_difference": -59.2, "mean_absolute_difference_as_percent_of_the_mean_size": 5.7, "mean_absolute_difference_in_changes_between_members_as_percent_of_their_mean_size": 24.4}, "one-shot HSE06 against r²SCAN+rVV10": {"on_each_member's_sign": {"agree": 16, "disagree": 0}, "on_each_pair's_order": {"agree": 106, "disagree": 9, "too_close_to_tell": 5}, "mean_difference": -171.0, "mean_absolute_difference_as_percent_of_the_mean_size": 16.5, "mean_absolute_difference_in_changes_between_members_as_percent_of_their_mean_size": 29.6}, "HSE06 against r²SCAN+rVV10": {"on_each_member's_sign": {"agree": 13, "disagree": 0}, "on_each_pair's_order": {"agree": 64, "disagree": 9, "too_close_to_tell": 5}, "mean_difference": -175.0, "mean_absolute_difference_as_percent_of_the_mean_size": 16.6, "mean_absolute_difference_in_changes_between_members_as_percent_of_their_mean_size": 34.7}}}, {"quantity": "the film's gap, in eV", "methods_and_checks": ["Single points, in VASP unless another code is named, on r²SCAN+rVV10 structures that the learned potential PET-MAD searched, at 0 K with static nuclei. One-shot HSE06 is HSE06's energy and levels on r²SCAN+rVV10's orbitals, without self-consistency. The crystals' ionisation energies in HSE06, one-shot or self-consistent, against 9 from photoemission on oxides and GaN: 7% off on average (our mark is 10%), and 3 are too large in size; the changes between them are 71% off (mark 50%), and 24 of 27 go the right way. This missed our marks. A search with twice the effort, from another seed, found a lower form, by over 0.02 J/m², in 0 of 40 bare films that keep their phase. The largest gain was 0.00 J/m², or 0% of their mean surface energy. The records give the forms so found, but a film with no such start may have missed as much. One-shot gaps are wider than self-consistent ones by 10% in TiO2, 32% in CeO2, and within 5% of them in our other compounds that had both."], "members": [{"member": "antipolar orthorhombic (Pbca), (011)", "note": "It was cut through a plane of cations, which left at least one face grooved or stepped, with its outer plane only partly filled. Its layers here are equal groups of cations in order of their heights as cut, and one may span two planes.", "r²SCAN+rVV10": 4.11, "one-shot HSE06": 5.34}, {"member": "antipolar orthorhombic (Pbca), (201)", "note": "A film that we count as having left this phase is 0.03 J/m² lower in r²SCAN+rVV10.", "r²SCAN+rVV10": 3.78, "one-shot HSE06": 4.83}, {"member": "antipolar orthorhombic (Pbca), (210)", "note": "A film that we count as having left this phase is 0.09 J/m² lower in r²SCAN+rVV10. It was cut through a plane of cations, which left at least one face grooved or stepped, with its outer plane only partly filled. Its layers here are equal groups of cations in order of their heights as cut, and one may span two planes.", "r²SCAN+rVV10": 4.33, "one-shot HSE06": 5.38}, {"member": "cubic (Fm-3m), (110)", "note": "It keeps its phase only while its symmetry is held.", "r²SCAN+rVV10": 3.33, "one-shot HSE06": 4.36, "HSE06": 4.21}, {"member": "monoclinic (P2₁/c), (-101)", "r²SCAN+rVV10": 4.48, "one-shot HSE06": 5.62, "HSE06": 5.51}, {"member": "monoclinic (P2₁/c), (011)", "note": "Its cut leaves two unlike faces.", "r²SCAN+rVV10": 4.12, "one-shot HSE06": 5.16, "HSE06": 5.01}, {"member": "monoclinic (P2₁/c), (101)", "r²SCAN+rVV10": 4.7, "one-shot HSE06": 5.76, "HSE06": 5.63}, {"member": "monoclinic (P2₁/c), (110)", "note": "Its cut leaves two unlike faces.", "r²SCAN+rVV10": 3.86, "one-shot HSE06": 4.88, "HSE06": 4.74}, {"member": "non-polar orthorhombic (Pbcn), (011)", "note": "A film that we count as having left this phase is 0.06 J/m² lower in r²SCAN+rVV10.", "r²SCAN+rVV10": 4.69, "one-shot HSE06": 5.62, "HSE06": 5.5}, {"member": "non-polar orthorhombic (Pbcn), (101)", "r²SCAN+rVV10": 4.22, "one-shot HSE06": 5.29, "HSE06": 5.14}, {"member": "polar orthorhombic (Pca2₁), (011)", "note": "A film that we count as having left this phase is 0.07 J/m² lower in r²SCAN+rVV10. Its faces have over 11 μC/cm² of uncancelled charge.", "r²SCAN+rVV10": 2.94, "one-shot HSE06": 3.95, "HSE06": 3.74}, {"member": "polar orthorhombic (Pca2₁), (101)", "note": "A film that we count as having left this phase is 0.06 J/m² lower in r²SCAN+rVV10. Its faces have over 11 μC/cm² of uncancelled charge.", "r²SCAN+rVV10": 3.45, "one-shot HSE06": 4.42, "HSE06": 4.25}, {"member": "polar orthorhombic (Pca2₁), (110)", "note": "Its cut leaves two unlike faces.", "r²SCAN+rVV10": 3.66, "one-shot HSE06": 4.66, "HSE06": 4.53}, {"member": "polar orthorhombic (Pmn2₁), (100)", "note": "A film that we count as having left this phase is 0.25 J/m² lower in r²SCAN+rVV10. Any faces with which it leaves its phase are passed over, so its faces needn't be those that it has at other thicknesses.", "r²SCAN+rVV10": 3.46, "one-shot HSE06": 4.52, "HSE06": 4.37}, {"member": "tetragonal (P4₂/nmc), (100)", "note": "A film that we count as having left this phase is 0.14 J/m² lower in r²SCAN+rVV10. Any faces with which it leaves its phase are passed over, so its faces needn't be those that it has at other thicknesses.", "r²SCAN+rVV10": 3.7, "one-shot HSE06": 4.79, "HSE06": 4.63}, {"member": "tetragonal (P4₂/nmc), (112)", "note": "It keeps its phase only while its symmetry is held.", "r²SCAN+rVV10": 3.88, "one-shot HSE06": 4.89, "HSE06": 4.74}], "agreement": {"margin": 0.05, "all methods": {"on_each_member's_sign": {"agree": 16, "disagree": 0}, "on_each_pair's_order": {"agree": 109, "disagree": 0, "too_close_to_tell": 11}}, "one-shot HSE06 against r²SCAN+rVV10": {"on_each_member's_sign": {"agree": 16, "disagree": 0}, "on_each_pair's_order": {"agree": 110, "disagree": 0, "too_close_to_tell": 10}, "mean_difference": 1.05, "mean_absolute_difference_as_percent_of_the_mean_size": 26.7, "mean_absolute_difference_in_changes_between_members_as_percent_of_their_mean_size": 12.6}, "HSE06 against r²SCAN+rVV10": {"on_each_member's_sign": {"agree": 13, "disagree": 0}, "on_each_pair's_order": {"agree": 72, "disagree": 0, "too_close_to_tell": 6}, "mean_difference": 0.885, "mean_absolute_difference_as_percent_of_the_mean_size": 22.8, "mean_absolute_difference_in_changes_between_members_as_percent_of_their_mean_size": 11.2}}}, {"quantity": "the crystal's ionisation energy through the film's faces, as their mean, in eV", "methods_and_checks": ["Single points, in VASP unless another code is named, on r²SCAN+rVV10 structures that the learned potential PET-MAD searched, at 0 K with static nuclei. One-shot HSE06 is HSE06's energy and levels on r²SCAN+rVV10's orbitals, without self-consistency. The crystals' ionisation energies in HSE06, one-shot or self-consistent, against 9 from photoemission on oxides and GaN: 7% off on average (our mark is 10%), and 3 are too large in size; the changes between them are 71% off (mark 50%), and 24 of 27 go the right way. This missed our marks. A search with twice the effort, from another seed, found a lower form, by over 0.02 J/m², in 0 of 40 bare films that keep their phase. The largest gain was 0.00 J/m², or 0% of their mean surface energy. The records give the forms so found, but a film with no such start may have missed as much. One-shot gaps are wider than self-consistent ones by 10% in TiO2, 32% in CeO2, and within 5% of them in our other compounds that had both."], "members": [{"member": "antipolar orthorhombic (Pbca), (011)", "note": "It was cut through a plane of cations, which left at least one face grooved or stepped, with its outer plane only partly filled. Its layers here are equal groups of cations in order of their heights as cut, and one may span two planes.", "r²SCAN+rVV10": 7.25, "one-shot HSE06": 8.0}, {"member": "antipolar orthorhombic (Pbca), (201)", "note": "A film that we count as having left this phase is 0.03 J/m² lower in r²SCAN+rVV10.", "r²SCAN+rVV10": 6.98, "one-shot HSE06": 7.74}, {"member": "antipolar orthorhombic (Pbca), (210)", "note": "A film that we count as having left this phase is 0.09 J/m² lower in r²SCAN+rVV10. It was cut through a plane of cations, which left at least one face grooved or stepped, with its outer plane only partly filled. Its layers here are equal groups of cations in order of their heights as cut, and one may span two planes.", "r²SCAN+rVV10": 6.83, "one-shot HSE06": 7.59}, {"member": "cubic (Fm-3m), (110)", "note": "It keeps its phase only while its symmetry is held.", "r²SCAN+rVV10": 5.6, "one-shot HSE06": 6.3, "HSE06": 6.23}, {"member": "monoclinic (P2₁/c), (-101)", "r²SCAN+rVV10": 7.13, "one-shot HSE06": 7.87, "HSE06": 7.83}, {"member": "monoclinic (P2₁/c), (011)", "note": "Its cut leaves two unlike faces.", "r²SCAN+rVV10": 6.72, "one-shot HSE06": 7.45, "HSE06": 7.4}, {"member": "monoclinic (P2₁/c), (101)", "r²SCAN+rVV10": 7.04, "one-shot HSE06": 7.78, "HSE06": 7.75}, {"member": "monoclinic (P2₁/c), (110)", "note": "Its cut leaves two unlike faces.", "r²SCAN+rVV10": 6.23, "one-shot HSE06": 6.97, "HSE06": 6.9}, {"member": "non-polar orthorhombic (Pbcn), (011)", "note": "A film that we count as having left this phase is 0.06 J/m² lower in r²SCAN+rVV10.", "r²SCAN+rVV10": 6.87, "one-shot HSE06": 7.62, "HSE06": 7.57}, {"member": "non-polar orthorhombic (Pbcn), (101)", "r²SCAN+rVV10": 6.74, "one-shot HSE06": 7.48, "HSE06": 7.42}, {"member": "polar orthorhombic (Pca2₁), (011)", "note": "A film that we count as having left this phase is 0.07 J/m² lower in r²SCAN+rVV10. Its faces have over 11 μC/cm² of uncancelled charge."}, {"member": "polar orthorhombic (Pca2₁), (101)", "note": "A film that we count as having left this phase is 0.06 J/m² lower in r²SCAN+rVV10. Its faces have over 11 μC/cm² of uncancelled charge."}, {"member": "polar orthorhombic (Pca2₁), (110)", "note": "Its cut leaves two unlike faces.", "r²SCAN+rVV10": 6.3, "one-shot HSE06": 7.05, "HSE06": 6.98}, {"member": "polar orthorhombic (Pmn2₁), (100)", "note": "A film that we count as having left this phase is 0.25 J/m² lower in r²SCAN+rVV10. Any faces with which it leaves its phase are passed over, so its faces needn't be those that it has at other thicknesses.", "r²SCAN+rVV10": 5.63, "one-shot HSE06": 6.38, "HSE06": 6.29}, {"member": "tetragonal (P4₂/nmc), (100)", "note": "A film that we count as having left this phase is 0.14 J/m² lower in r²SCAN+rVV10. Any faces with which it leaves its phase are passed over, so its faces needn't be those that it has at other thicknesses.", "r²SCAN+rVV10": 6.19, "one-shot HSE06": 6.9, "HSE06": 6.84}, {"member": "tetragonal (P4₂/nmc), (112)", "note": "It keeps its phase only while its symmetry is held.", "r²SCAN+rVV10": 6.7, "one-shot HSE06": 7.41, "HSE06": 7.35}], "agreement": {"margin": 0.05, "all methods": {"on_each_member's_sign": {"agree": 14, "disagree": 0}, "on_each_pair's_order": {"agree": 84, "disagree": 0, "too_close_to_tell": 7}}, "one-shot HSE06 against r²SCAN+rVV10": {"on_each_member's_sign": {"agree": 14, "disagree": 0}, "on_each_pair's_order": {"agree": 84, "disagree": 0, "too_close_to_tell": 7}, "mean_difference": 0.738, "mean_absolute_difference_as_percent_of_the_mean_size": 11.2, "mean_absolute_difference_in_changes_between_members_as_percent_of_their_mean_size": 3.5}, "HSE06 against r²SCAN+rVV10": {"on_each_member's_sign": {"agree": 11, "disagree": 0}, "on_each_pair's_order": {"agree": 50, "disagree": 0, "too_close_to_tell": 5}, "mean_difference": 0.674, "mean_absolute_difference_as_percent_of_the_mean_size": 10.4, "mean_absolute_difference_in_changes_between_members_as_percent_of_their_mean_size": 4.8}}}, {"quantity": "the mean surface stress, in N/m", "methods_and_checks": ["Single points, in VASP unless another code is named, on r²SCAN+rVV10 structures that the learned potential PET-MAD searched, at 0 K with static nuclei. One-shot HSE06 is HSE06's energy and levels on r²SCAN+rVV10's orbitals, without self-consistency. It hasn't been checked against measurements. A search with twice the effort, from another seed, found a lower form, by over 0.02 J/m², in 0 of 40 bare films that keep their phase. The largest gain was 0.00 J/m², or 0% of their mean surface energy. The records give the forms so found, but a film with no such start may have missed as much."], "members": [{"member": "antipolar orthorhombic (Pbca), (011)", "note": "It was cut through a plane of cations, which left at least one face grooved or stepped, with its outer plane only partly filled. Its layers here are equal groups of cations in order of their heights as cut, and one may span two planes.", "r²SCAN+rVV10": 1.76}, {"member": "antipolar orthorhombic (Pbca), (201)", "note": "A film that we count as having left this phase is 0.03 J/m² lower in r²SCAN+rVV10.", "r²SCAN+rVV10": 2.64}, {"member": "antipolar orthorhombic (Pbca), (210)", "note": "A film that we count as having left this phase is 0.09 J/m² lower in r²SCAN+rVV10. It was cut through a plane of cations, which left at least one face grooved or stepped, with its outer plane only partly filled. Its layers here are equal groups of cations in order of their heights as cut, and one may span two planes.", "r²SCAN+rVV10": -0.16}, {"member": "cubic (Fm-3m), (110)", "note": "It keeps its phase only while its symmetry is held.", "r²SCAN+rVV10": 2.37}, {"member": "monoclinic (P2₁/c), (-101)", "r²SCAN+rVV10": 1.79}, {"member": "monoclinic (P2₁/c), (011)", "note": "Its cut leaves two unlike faces.", "r²SCAN+rVV10": 1.81}, {"member": "monoclinic (P2₁/c), (101)", "r²SCAN+rVV10": 1.43}, {"member": "monoclinic (P2₁/c), (110)", "note": "Its cut leaves two unlike faces.", "r²SCAN+rVV10": 1.97}, {"member": "non-polar orthorhombic (Pbcn), (011)", "note": "A film that we count as having left this phase is 0.06 J/m² lower in r²SCAN+rVV10.", "r²SCAN+rVV10": 0.27}, {"member": "non-polar orthorhombic (Pbcn), (101)", "r²SCAN+rVV10": 3.63}, {"member": "polar orthorhombic (Pca2₁), (011)", "note": "A film that we count as having left this phase is 0.07 J/m² lower in r²SCAN+rVV10. Its faces have over 11 μC/cm² of uncancelled charge."}, {"member": "polar orthorhombic (Pca2₁), (101)", "note": "A film that we count as having left this phase is 0.06 J/m² lower in r²SCAN+rVV10. Its faces have over 11 μC/cm² of uncancelled charge."}, {"member": "polar orthorhombic (Pca2₁), (110)", "note": "Its cut leaves two unlike faces.", "r²SCAN+rVV10": 0.96}, {"member": "polar orthorhombic (Pmn2₁), (100)", "note": "A film that we count as having left this phase is 0.25 J/m² lower in r²SCAN+rVV10. Any faces with which it leaves its phase are passed over, so its faces needn't be those that it has at other thicknesses.", "r²SCAN+rVV10": 1.94}, {"member": "tetragonal (P4₂/nmc), (100)", "note": "A film that we count as having left this phase is 0.14 J/m² lower in r²SCAN+rVV10. Any faces with which it leaves its phase are passed over, so its faces needn't be those that it has at other thicknesses.", "r²SCAN+rVV10": 3.68}, {"member": "tetragonal (P4₂/nmc), (112)", "note": "It keeps its phase only while its symmetry is held.", "r²SCAN+rVV10": 2.71}]}, {"quantity": "the vacuum's level beside the polarisation's negative face, over that beside its positive one, in eV", "methods_and_checks": ["Single points, in VASP unless another code is named, on r²SCAN+rVV10 structures that the learned potential PET-MAD searched, at 0 K with static nuclei. One-shot HSE06 is HSE06's energy and levels on r²SCAN+rVV10's orbitals, without self-consistency. It hasn't been checked against measurements. A search with twice the effort, from another seed, found a lower form, by over 0.02 J/m², in 0 of 40 bare films that keep their phase. The largest gain was 0.00 J/m², or 0% of their mean surface energy. The records give the forms so found, but a film with no such start may have missed as much."], "members": [{"member": "polar orthorhombic (Pca2₁), (011)", "note": "A film that we count as having left this phase is 0.07 J/m² lower in r²SCAN+rVV10. Its faces have over 11 μC/cm² of uncancelled charge.", "r²SCAN+rVV10": 1.55, "r²SCAN": 1.55, "PBEsol": 1.41, "LDA": 1.4}, {"member": "polar orthorhombic (Pca2₁), (101)", "note": "A film that we count as having left this phase is 0.06 J/m² lower in r²SCAN+rVV10. Its faces have over 11 μC/cm² of uncancelled charge.", "r²SCAN+rVV10": 1.63, "r²SCAN": 1.64, "PBEsol": 1.49, "LDA": 1.48}], "agreement": {"margin": 0.05, "all methods": {"on_each_member's_sign": {"agree": 2, "disagree": 0}, "on_each_pair's_order": {"agree": 1, "disagree": 0}}, "r²SCAN against r²SCAN+rVV10": {"on_each_member's_sign": {"agree": 2, "disagree": 0}, "on_each_pair's_order": {"agree": 1, "disagree": 0}, "mean_difference": 0.005, "mean_absolute_difference_as_percent_of_the_mean_size": 0.3, "mean_absolute_difference_in_changes_between_members_as_percent_of_their_mean_size": 12.5}, "PBEsol against r²SCAN+rVV10": {"on_each_member's_sign": {"agree": 2, "disagree": 0}, "on_each_pair's_order": {"agree": 1, "disagree": 0}, "mean_difference": -0.14, "mean_absolute_difference_as_percent_of_the_mean_size": 8.8, "mean_absolute_difference_in_changes_between_members_as_percent_of_their_mean_size": 0.0}, "LDA against r²SCAN+rVV10": {"on_each_member's_sign": {"agree": 2, "disagree": 0}, "on_each_pair's_order": {"agree": 1, "disagree": 0}, "mean_difference": -0.15, "mean_absolute_difference_as_percent_of_the_mean_size": 9.4, "mean_absolute_difference_in_changes_between_members_as_percent_of_their_mean_size": 0.0}}}, {"quantity": "the polar shift in the film's middle, as a percentage of the crystal's", "methods_and_checks": ["Single points, in VASP unless another code is named, on r²SCAN+rVV10 structures that the learned potential PET-MAD searched, at 0 K with static nuclei. One-shot HSE06 is HSE06's energy and levels on r²SCAN+rVV10's orbitals, without self-consistency. It hasn't been checked against measurements. A search with twice the effort, from another seed, found a lower form, by over 0.02 J/m², in 0 of 40 bare films that keep their phase. The largest gain was 0.00 J/m², or 0% of their mean surface energy. The records give the forms so found, but a film with no such start may have missed as much."], "members": [{"member": "polar orthorhombic (Pca2₁), (011)", "note": "A film that we count as having left this phase is 0.07 J/m² lower in r²SCAN+rVV10. Its faces have over 11 μC/cm² of uncancelled charge.", "r²SCAN+rVV10": 80.0}, {"member": "polar orthorhombic (Pca2₁), (101)", "note": "A film that we count as having left this phase is 0.06 J/m² lower in r²SCAN+rVV10. Its faces have over 11 μC/cm² of uncancelled charge.", "r²SCAN+rVV10": 69.0}, {"member": "polar orthorhombic (Pca2₁), (110)", "note": "Its cut leaves two unlike faces.", "r²SCAN+rVV10": 94.0}, {"member": "polar orthorhombic (Pmn2₁), (100)", "note": "A film that we count as having left this phase is 0.25 J/m² lower in r²SCAN+rVV10. Any faces with which it leaves its phase are passed over, so its faces needn't be those that it has at other thicknesses.", "r²SCAN+rVV10": 118.0}]}]}